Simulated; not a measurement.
{"formula": "Li2TlNbS4", "space_group": "I-42m", "property": "orbital make-up of the electronic states", "method": {"name": "r²SCAN, with Löwdin's projections of the states", "program": "our DFT code", "known_error": "In our tests on 61 crystals, our DFT code and VASP agreed within 0.05 eV on a centre and 1 point on a share nine times in ten, but another choice of orbitals often changes a share by 10 to 60% of itself, and typically moves a centre by 0.1 eV, or by 0.3 for an early metal's d and 0.7 for a metal's p."}, "notes": ["Our DFT code projects the states on free atoms' orbitals, made orthogonal by Löwdin's method, and our own script averages over energy, so counts and shares are approximate.", "A shell's centre is the mean energy of the middle 80% of its filled states, over all its element's atoms, and its marks are the means around their 10% and 90% points. Its count includes its share of the bonds, so a formally empty shell has one too.", "Energies are from the valence-band top, and states are counted down to −17 eV. A shell may have gaps between its marks, so its centre is a mean and needn't be a level. Weight in a distant band can pull a mark far out, and the centre too.", "The shares of the highest filled and the lowest empty state are means over any states that are degenerate with them. Those within 0.3 eV can differ, since a flatter band nearby can outweigh that state.", "The rest of the states lies in shells that aren't named, such as most elements' outer s, or in no orbital, as between the atoms. Most metals' empty p shells aren't projected on, so their neighbours' counts and shares take in part of that weight.", "These states are calculated without spin–orbit coupling, which would split Tl 6p.", "The remaining notes are on the crystal's structure and ground state.", "The gap in r²SCAN is typically 20 to 30% too narrow, by our tests."], "values": {"filled_shells": {"Tl 6s": {"electrons_per_atom": 1.9, "centre_eV": -3.77, "lower_mark_eV": -5.1, "upper_mark_eV": -0.5}, "Tl 6p": {"electrons_per_atom": 0.9, "centre_eV": null, "lower_mark_eV": null, "upper_mark_eV": -1.1}, "Nb 4d": {"electrons_per_atom": 3.8, "centre_eV": null, "lower_mark_eV": null, "upper_mark_eV": -1.7}, "S 3p": {"electrons_per_atom": 4.7, "centre_eV": -2.07, "lower_mark_eV": -3.4, "upper_mark_eV": -0.8}}, "shares_within_0.3_eV_of_the_valence_band_top_percent": {"S 3p": 75, "Tl 6s": 17, "Nb 4d": 4, "Tl 6p": 1, "the rest": 2}, "shares_within_0.3_eV_of_the_conduction_band_bottom_percent": {"Nb 4d": 64, "S 3p": 20, "Tl 6p": 7, "the rest": 10}, "shares_of_the_highest_filled_state_percent": {"S 3p": 78, "Tl 6s": 18, "Nb 4d": 2, "the rest": 1}, "shares_of_the_lowest_empty_state_percent": {"Nb 4d": 71, "S 3p": 12, "the rest": 16}}, "structure": {"cell": {"a": 6.698, "c": 8.506}, "sites": [["Li", "4d", 0, 0.5, 0.25], ["Tl", "2a", 0, 0, 0], ["Nb", "2b", 0, 0, 0.5], ["S", "8i", 0.1956, 0.1956, 0.3429]], "relaxed_in": "r²SCAN", "starting_structure": "a calculated one from the Alexandria database"}, "ground_state": {"method": "r²SCAN", "program": "our DFT code", "energy_above_hull_meV_per_atom": 31, "magnetic_order": "none"}, "notes_on_the_results": {"notes": ["Part of Tl 6p lies far down, among the s bands, which pull its lower mark down to −11.9 eV, and can pull its centre too, which comes out at −4.05 eV, so neither is given as a value.", "Part of Nb 4d lies far down, among the s bands, which pull its lower mark down to −8.4 eV, and can pull its centre too, which comes out at −2.93 eV, so neither is given as a value."]}, "run_times": {"this_property": ["Our DFT code, r²SCAN single point with density of states (8 atoms, 6×6×6 k-mesh, 12×12×12 k-mesh for the density of states): 23 s on 16 vCPUs (Intel Xeon)."]}}